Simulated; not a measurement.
{"formula": "MnSbTe", "space_group": "P3m1", "property": "relaxed structure and formation energy", "method": {"name": "r²SCAN+rVV10", "program": "dft", "known_error": "On layered crystals in our tests, it missed measured formation enthalpies by 0.08 eV per atom and volumes by 1.9% on average. Its competing phases and elements may have used any of our builds. Put on one zero, their energies agreed within 0.13 meV per atom in nine of ten, but about one magnetic run in fifty ended in another state."}, "notes": ["A learned potential took the relaxation's first steps, and DFT finished it. No distortion of lower symmetry was looked for, except any that an order of spins or orbitals brings, so the crystal may be unstable against one.", "The values with spin–orbit coupling rest on a further run, with no atom moved and the spins started along c. All the others leave it out.", "The hull is built from a list of measured and predicted phases of these elements, in the same method. Most of those were relaxed by a learned potential and then loosely by DFT, which in a few left the potential's cell as it was.", "In our tests the cohesive energies of 22 transition metals missed by 0.4 eV per atom on average, and a compound carries its elements' errors in proportion.", "The states at the Fermi level are averaged over about 0.1 eV.", "r²SCAN+rVV10 can give a metal moments that are too large, or that the real one lacks, and can choose the wrong order.", "r²SCAN's large moments on Mn made several metals' volumes over 5% too large in our tests."], "structure": {"cell": {"a": 3.956, "c": 5.545}, "sites": [["Mn", "1a", 0, 0, 0], ["Sb", "1b", "1/3", "2/3", 0.2626], ["Te", "1c", "2/3", "1/3", 0.7428]], "relaxed_in": "r²SCAN+rVV10", "before_relaxation": {"source": "a calculated one from the Alexandria database", "space_group": "P3m1", "cell": {"a": 3.826, "c": 5.831}, "sites": [["Mn", "1a", 0, 0, 0], ["Sb", "1b", "1/3", "2/3", 0.2625], ["Te", "1c", "2/3", "1/3", 0.744]]}}, "values": {"formation_energy_eV_per_atom": -0.181, "energy_above_hull_meV_per_atom": 198, "cohesive_energy_eV_per_atom": 3.1, "band_gap_eV": 0.0, "states_at_fermi_level_per_eV_per_atom": 0.42, "unenhanced_sommerfeld_coefficient_mJ_per_K2_per_mol_of_atoms": 1.0, "density_g_per_cm3": 6.72, "volume_Å3_per_atom": 25.06, "magnetic_order": "antiferromagnetic", "kind_of_order_is_decided_in_this_method": true, "net_moment_μB_per_formula_unit": 0.0, "formation_energy_with_spin_orbit_eV_per_atom": -0.182, "band_gap_with_spin_orbit_eV": 0.0, "states_at_fermi_level_with_spin_orbit_per_eV_per_atom": 0.42, "dimensions_of_bonding": 2, "is_polar": true, "nearest_neighbours_Å": {"Mn–Te": 2.69, "Mn–Sb": 2.71}, "neighbours": {"Mn": "3 Te at 2.69 Å and 3 Sb at 2.71 Å", "Sb": "3 Mn at 2.71 Å and 3 Te at 3.51 Å [3 more Te at 3.68 Å]", "Te": "3 Mn at 2.69 Å and 3 Sb at 3.51 Å [TeMn₃ trigonal pyramid]"}, "shortest_distances_of_other_pairs_Å": {"Mn–Mn": 3.96, "Sb–Sb": 3.96}, "lowest_mixture_of_other_formulas": [{"formula": "MnTe", "space_group": "P4/nmm", "share_of_atoms": 0.667, "formation_energy_eV_per_atom": -0.568, "structure_is_from": "our own calculations"}, {"formula": "Sb", "share_of_atoms": 0.333}], "energy_above_that_mixture_meV_per_atom": 198}, "notes_on_the_results": {"notes": ["Through its 3 Te, Mn shares edges with 3 Sb, and corners with 6 Mn (Mn–Te–Mn 95°) and 3 Sb. Through its 3 Te, Sb shares edges with 3 Mn, and corners with 3 Mn and 6 Sb (Sb–Te–Sb 69°).", "The strongest bonds, judged by their lengths, form layers, and the shortest contact between those is Sb–Te at 3.51 Å. The longer bonds between the layers would make it count as three-dimensional if all were about 0.1 Å shorter, so calling it layered says little about how firmly the layers hold.", "The formation energy is relative to antiferromagnetic δ-Mn (lower in r²SCAN+rVV10 than its usual form), rhombohedral Sb and trigonal Te.", "Another structure of this formula, one built by analogy with a form of FeSbTe, in space group P2_1/c, lies 75 meV per atom below the crystal. That structure has a formation energy of −0.256 eV per atom and 26.5 Å³ per atom, and is listed with 12 atoms in its primitive cell. On its own mesh of k-points, that structure's gap is zero in r²SCAN+rVV10 (a full calculation may find another magnetic order, and a gap that differs by about 1 eV).", "The MnTe in the mixture lies 12 meV per atom below its usual form, which is in space group P6_3/mmc (COD 1537607)."]}, "run_times": {"relaxation_and_ground_state": ["The learned potential PET-OMat, first guess at the structure, which DFT may not use (3 atoms): 8 s on 4 vCPUs (Intel Xeon).", "r²SCAN+rVV10 single point, 6 runs (spin-polarised): from 6 s (3 atoms, 144 k-points) to 25 s (3 atoms, 1,152 k-points, light settings) on 4 vCPUs (Intel Xeon), summing to 96 s.", "r²SCAN+rVV10 single point, 4 runs (spin-polarised, light settings): from 11 s (6 atoms, 400 k-points) to 26 s (12 atoms, 288 k-points) on 16 vCPUs (Intel Xeon), summing to 70 s.", "r²SCAN+rVV10 relaxation, 4 runs (spin-polarised): from 20 s (6 atoms, 400 k-points, 6 steps) to 71 s (3 atoms, 3,468 k-points, 10 steps) on 16 vCPUs (Intel Xeon), summing to 2.3 min.", "r²SCAN+rVV10 single point with band energies (6 atoms, 845 k-points, bands at 206 k-points, spin-polarised): 21 s on 16 vCPUs (Intel Xeon).", "r²SCAN+rVV10 single point with density of states (6 atoms, 144 k-points, 1,152-point k-mesh for the density of states, spin-polarised): 5 s on 16 vCPUs (AMD EPYC).", "r²SCAN+rVV10+SOC single point with density of states (6 atoms, 144 k-points, 1,152-point k-mesh for the density of states): 10 s on 16 vCPUs (AMD EPYC).", "Together these used 72 vCPU-minutes."]}}